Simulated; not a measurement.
{"formula": "MgTa2O6", "space_group": "P4_2/mnm", "property": "Seebeck coefficient against doping and temperature", "of": {"carriers": "holes"}, "method": {"name": "Boltzmann equation at a constant relaxation time, on r²SCAN's bands with spin–orbit coupling", "program": "The DFT code and BoltzTraP2 26.3.1", "known_error": "In our only tests with gaps over 1 eV in r²SCAN, on three oxides and TiCoSb, whose gaps reach 2.2 eV, it fell short of all 14 measured coefficients, typically by a third. Our checks add no k-points between the lines that a note describes, so a value can occasionally be off by several times what they show, above all where many bands cross near an edge, as in a supercell."}, "notes": ["Each mass is that of one parabolic band with as many holes and the same conductivity or Seebeck coefficient.", "The values without an axis are for grains of all orientations side by side.", "While one sign of carrier conducts, the coefficient depends on how the relaxation time changes with energy, and not on its length. The second set of values has scattering in proportion to the density of states, which in doped crystals missed measurements by more, nearly always falling short, and sometimes had the wrong sign.", "Doping only moves the Fermi level in the static crystal's bands, which is crude at 10²¹ per cm³. Phonon drag and polarons are left out, and whether the crystal can be so doped or so heated isn't calculated.", "The remaining notes are on the crystal's structure and ground state.", "A real form can lie above another if it is made at high pressure or temperature. DFT can also misrank two forms, as r²SCAN puts rutile above anatase, and hcp Co above bcc.", "In a wide-gap oxide of Ti, V, Nb, Ta, Mo or W, the gap in r²SCAN is typically 0 to 15% below the measured edge of absorption, by our tests."], "caution": "Some of these results are doubtful; see the notes after them.", "values": {"net_doping_per_cm3": [1e+18, 1e+19, 1e+20, 1e+21], "seebeck_coefficient_microvolt_per_K": {"300 K": [581, 383, 194, 56], "600 K": [669, 471, 276, 106], "900 K": [722, 524, 327, 147]}, "seebeck_coefficient_with_scattering_by_density_of_states_microvolt_per_K": {"300 K": [537, 340, 155, 31], "600 K": [621, 423, 230, 65], "900 K": [669, 471, 274, 95]}, "seebeck_coefficient_by_axis_microvolt_per_K": {"a": {"300 K": [580, 383, 193, 57], "600 K": [669, 471, 276, 107], "900 K": [722, 524, 328, 148]}, "c": {"300 K": [null, null, 196, null], "600 K": [670, 472, 277, 105], "900 K": [721, 523, 326, 144]}}, "conductivity_over_relaxation_time_1e18_per_ohm_m_s": {"300 K": [0.014, 0.14, 1.4, 13], "600 K": [0.014, 0.14, 1.4, 13], "900 K": [0.013, 0.13, 1.3, 12]}, "conductivity_over_relaxation_time_by_axis_1e18_per_ohm_m_s": {"a": {"300 K": [0.016, 0.16, 1.6, 15], "600 K": [0.015, 0.15, 1.5, 14], "900 K": [0.014, 0.14, 1.4, 13]}, "c": {"300 K": [null, null, 1.1, 11], "600 K": [0.011, 0.11, 1.1, 10], "900 K": [0.011, 0.11, 1.1, 9.8]}}, "fermi_level_below_the_valence_band_top_eV": {"300 K": [-0.11, -0.05, 0.02, 0.18], "600 K": [-0.27, -0.15, -0.03, 0.16], "900 K": [-0.46, -0.28, -0.1, 0.14]}, "conductivity_mass_in_electron_masses": {"300 K": [2.0, 2.0, 2.0, 2.1], "600 K": [2.0, 2.0, 2.1, 2.2], "900 K": [2.2, 2.2, 2.2, 2.3]}, "seebeck_mass_in_electron_masses": {"300 K": [2.0, 2.0, 2.0, 1.9], "600 K": [2.0, 2.0, 1.9, 1.9], "900 K": [2.0, 2.0, 2.0, 2.0]}, "highest_power_factor_over_relaxation_time_1e10_W_per_m_K2_s": {"300 K": 5.9, "600 K": 15, "900 K": 26}, "doping_at_that_power_factor_per_cm3": {"300 K": 2e+20, "600 K": 6e+20, "900 K": 1e+21}, "seebeck_coefficient_at_that_power_factor_microvolt_per_K": {"300 K": 136, "600 K": 143, "900 K": 147}, "gap_of_these_bands_eV": 3.39}, "structure": {"cell": {"a": 4.724, "c": 9.191}, "sites": [["Mg", "2a", 0, 0, 0], ["Ta", "4e", 0, 0, 0.3322], ["O", "4f", 0.3106, 0.3106, 0], ["O", "8j", 0.2977, 0.2977, 0.3244]], "relaxed_in": "r²SCAN", "starting_structure": "a measured one from the Crystallography Open Database"}, "ground_state": {"method": "r²SCAN", "program": "dft", "energy_above_hull_meV_per_atom": 6, "magnetic_order": "none"}, "notes_on_the_results": {"notes": ["The bands have a gap of 3.39 eV, against a gap of 3.40 eV without spin–orbit coupling.", "Within 0.3 eV of their top, the valence bands have maxima at Γ (one valley).", "The sums count the calculated bands' states within 1.2 eV of the band edges, with BoltzTraP2's limit on the Fermi function's argument (fd._FD_XMAX) set to 60. For the second set, our script finds the mean squared velocity at each energy in bins of 0.005 meV, on up to eight randomly shifted k-meshes.", "BoltzTraP2 interpolated the bands from 277 k-points that symmetry leaves distinct, and misses further points near the edges by about 1 meV. The crystal's lattice planes lie up to 9.2 Å apart, so each k-point near a band edge was put on a line of 12 across the zone, at right angles to those planes. As a check, the sums were repeated with lines of half as many, and with a Fourier series that is smoother from one line to the next, each time with other random shifts. That changes the given tables of Seebeck coefficients and conductivities by 5% or less, with a coefficient's size taken as at least 86 μV/K and at most 500. Any that it changes by over 5%, or doesn't give, is null, as is an axis's coefficient wherever its conductivity is. So is any mass or power factor that rests on one, or itself changes by over 10%, or whose best doping isn't settled.", "The highest power factor is sought among the dopings of 10¹⁷ to 10²¹ per cm³ that give the coefficient the carriers' own sign, and leave the Fermi level within 0.5 eV of the gap. At 900 K it is still rising at one of those limits.", "The remaining notes are on the crystal's structure and ground state.", "The crystal lies 6 meV per atom above another structure of this formula, one built by analogy with a form of CdTa₂O₆, in space group Pbcn."]}, "run_times": {"this_property": ["r²SCAN+SOC single point with band energies, 4 runs (18 atoms, 75 k-points): from 16 s (bands at 8 k-points) to 4.0 min (bands at 185 k-points) on 16 vCPUs, summing to 6.5 min.", "BoltzTraP2, band interpolation and Boltzmann transport, 3 runs (18 atoms, 14 bands): from 15 s (277 irreducible k-points) to 19 s (160 irreducible k-points) on 4 vCPUs (AMD EPYC), summing to 50 s.", "BoltzTraP2, band interpolation and search for valleys (18 atoms, 14 bands, 98 irreducible k-points): 2 s on 4 vCPUs (AMD EPYC).", "Together these used 1.8 vCPU-hours."]}}